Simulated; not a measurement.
{"reaction": "[Fe(C₃H₃O₄)(H₂O)₅]⁺ ⇌ [Fe(C₃H₂O₄)(H₂O)₄] + H₂O + H⁺", "what": "Loss of a proton from Fe(II) with 1 × malonate, at a net charge of +1", "ligand": {"name": "malonate", "as_a_neutral_molecule": "C₃H₄O₄", "SMILES_without_its_movable_protons,_and_with_its_donors_numbered": "[O-:1]C(=[O:2])CC([O-:3])=[O:4]"}, "about": "An equilibrium in water at 25 °C and infinite dilution, of the sort that decides what wet etches, cleans and polishes dissolve and keep in solution. A complex here has one central atom, and is given in its lowest form found, with whatever number of bound waters that has. Ions and ligands are crossed to fill series, so many of these species would really precipitate, polymerise or react further, or form too slowly to be seen, and none of that is considered.", "series": ["Loss of a proton from M(II) with 1 × malonate, at a net charge of +1", "Loss of a proton from Fe(II) with 1 × L, at a net charge of +1", "Loss of a proton from Fe(II) with n × malonate, at a net charge of +3 − 2n", "Loss of a proton from Fe(II) with 1 × malonate, at a net charge of q"], "method": {"solvent": "There are two models of the water, both inside a continuum. The fuller one gives each solute 12 explicit outer waters, beyond any that are bound to its centre. The other has no outer waters. The continuum has no hydrogen bonds, and hydrates small or highly charged ions too weakly, so without outer waters a reaction that neutralises charge is often too favourable by many powers of ten.", "structures": "The learned potential OrbMol-v2, with a cheap continuum and corrections from DFT, searched the number of bound waters, the donors, the protons' places, the shape and the conformation. The lowest forms were then relaxed in B3LYP-D4 by PySCF, in C-PCM water with SMD's radii, with def2-SVP on H to F, def2-TZVP on heavier atoms (less the main groups' f functions), and diffuse functions on N, chalcogens and halogens. They were ranked by their free energy in ωB97M-V, the main method, less 8 kJ/mol for each bound water, which is our estimate of its gain from outer waters. The lowest was given outer waters, as were any close second and any likely form with one or two more bound waters, which may last only among outer ones. The lowest of those was then taken, by that method and the potential's vibrations, or by DFT's own where those were in doubt. It's used in every method. The model with no outer waters uses the form from which that cluster was begun, which needn't be its own lowest. Except under its clusters, a species is described below as it is with no outer waters.", "outer_waters": "The learned potential searched about 250 arrangements of the outer waters on that form, and B3LYP-D4 relaxed the whole of the likeliest cluster in which the solute keeps its protons and ligands. Its vibrations are from one-sided differences of DFT's forces, less the potential's estimate of their anharmonic error. A solute X has the chemical potential of X(H₂O)₁₂, less that of (H₂O)₁₂ at a twelfth of the liquid's concentration. One minimum so stands for the liquid's many arrangements. Bound waters may come off as it relaxes, which leaves more than 12 outer ones, and those further ones are subtracted at water's own chemical potential. The solute's conformation isn't searched again among the waters, so it may keep an inner hydrogen bond that they would really open. A free ligand, or an ion with only water's ligands, usually has the mean of two or three independent searches. Any CCSD(T) value with outer waters is ωB97M-V's, plus what CCSD(T) changes in the reaction without them, in which each proton is for this counted as H₃O⁺ less H₂O. There is none if a species has another form among the waters.", "free_energies": "All methods share the terms for nuclear motion: a rigid rotor with B3LYP-D4's unscaled harmonic vibrations, from differences of its forces, with Grimme's free-rotor entropy for modes under about 100 cm⁻¹. Small imaginary wavenumbers, which waters' nearly free turns often give, count as real. The terms include the spin's multiplicity and the symmetry number, which for a complex and its clusters is that of its donors on the nearest ideal polyhedron, halved if it's chiral and its ligand isn't. A linear complex has the whole molecule's, if that is larger. Other forms, conformers and orbital degeneracy aren't counted. Solutes are at 1 mol/L, and water is the pure liquid.", "energies": "Final energies are single points by PySCF, in the def2-TZVPD basis with density fitting, in SMD's continuum of water at 25 °C, with SMD18's radii for Br and I and at least 2 Å for each metal. Elements past Kr have def2's scalar-relativistic core potentials, and there is no other relativity, no spin–orbit coupling and no counterpoise correction. The second continuum is C-PCM, with 1.2 times the van der Waals radii (1.32 Å for H, and at least 2.4 Å for metals) and no surface tensions. The values in a vacuum are on the same structures. There most ions with two or more negative charges don't bind their last electrons, which only the basis holds in. Open shells are unrestricted. Several fillings of the centre's open shell were tried where its levels lie close.", "water": "With outer waters, a water molecule's chemical potential is the step from (H₂O)₁₂ to (H₂O)₁₃, by the means of about 16 searches of each. Without them, it's that of one molecule in the continuum, at 55.34 mol/L.", "protons": "With outer waters, the proton's chemical potential is calculated, as the step from (H₂O)₁₂ to H⁺(H₂O)₁₂. Without them it isn't calculated: its hydration free energy is −1112.5 kJ/mol, which Tissandier and colleagues derived from measurements (as given by Kelly, Cramer and Truhlar, J. Phys. Chem. B 111, 408).", "properties": "Charges, spins and Wiberg's bond orders are of ωB97M-V's orbitals in SMD, in intrinsic atomic orbitals that are built on the free atoms' Hartree–Fock orbitals. The frontier levels are that calculation's too, where the lowest empty one is often a diffuse state, and the dipole is about the centre of mass.", "tests": "Of 464 species that were searched again with twice the starts, 13 came out over 14 kJ/mol lower with outer waters, which is 2.5 powers of ten in a constant, and 13 as much higher. The largest fall was 25 kJ/mol. Of 925 searches of outer waters on ions that had several, 1 ended over 25 kJ/mol above their middle one, or the lower of two. Such a stray is left out, but wouldn't be noticed in a complex with a ligand, which nearly always has only one. In 189 reactions with no outer waters, ωB97M-V/def2-QZVPPD was 2.9 kJ/mol from the main method on average (4.2% of their free energies' mean size). In 189 reactions with no outer waters, ωB97M-V by Psi4 was 0.9 kJ/mol from the main method on average (1.3% of their free energies' mean size).", "runs": "The runs below include those on rival forms, whose warnings needn't apply to the forms that are used."}, "results": [{"model": "with 12 outer waters", "equation": "[Fe(C₃H₃O₄)(H₂O)₅]⁺ ⇌ [Fe(C₃H₂O₄)(H₂O)₄] + H₂O + H⁺", "known_error": "Against 183 pKa values of complexes and oxoacids that were measured, or follow from measured constants, ωB97M-V's values with 12 outer waters were 1.6 powers of ten off on average (26% of their mean size), with a mean error of −0.3. The other methods' average misses were: PBE0-D3(BJ) 2.2, r²SCAN-D4 2.6, CCSD(T) 2.1 (on 81). Between like-charged cases that differ only in the ion or the ligand, the 1548 changes were off by 55% of their measured mean size, and 90% of the 1221 of a power of ten or more had the right sign. Within one oxidation state, the 563 changes were off by 80% of their measured mean size, and 85% of the 362 of a power of ten or more had the right sign. The check of ωB97M-V, whose marks were 2 powers of ten, 50% and 85%, was missed. For the 50 with this case's charges, the mean error was −0.1, with a standard deviation of 2.5. Too few have this ion or this ligand to give an error for those.", "scatter": "Independent searches of one solute's outer waters scatter by about 6 kJ/mol, which here is a standard deviation of about 1.4 in the value.", "pKa": {"ωB97M-V": 1.5, "PBE0-D3(BJ)": -0.4, "r²SCAN-D4": -0.5}, "agreement": "The 3 methods differ in sign, and span 2.0, or 133% of ωB97M-V's value. They share the structures and the model of the water, whose errors aren't in that spread."}, {"model": "with no outer waters", "equation": "[Fe(C₃H₃O₄)(H₂O)₅]⁺ ⇌ [Fe(C₃H₂O₄)(H₂O)₄] + H₂O + H⁺", "known_error": "Against 184 pKa values of complexes and oxoacids that were measured, or follow from measured constants, ωB97M-V's values with no outer waters were 3.7 powers of ten off on average (61% of their mean size), with a mean error of −1.6. The other methods' average misses were: PBE0-D3(BJ) 3.7, r²SCAN-D4 3.6, LC-ωPBE-D3(BJ) 3.8, CCSD(T) 4.3 (on 98). Between like-charged cases that differ only in the ion or the ligand, the 1583 changes were off by 91% of their measured mean size, and 87% of the 1256 of a power of ten or more had the right sign. Within one oxidation state, the 564 changes were off by 118% of their measured mean size, and 85% of the 363 of a power of ten or more had the right sign. The check of ωB97M-V, whose marks were 2 powers of ten, 50% and 85%, was missed. For the 50 with this case's charges, the mean error was −2.6, with a standard deviation of 3.1. Too few have this ion or this ligand to give an error for those.", "pKa": {"ωB97M-V": 0.0, "PBE0-D3(BJ)": 2.6, "r²SCAN-D4": 1.8, "LC-ωPBE-D3(BJ)": 1.8}, "agreement": "The 4 methods agree in sign, and span 2.6. They share the structures and the model of the water, whose errors aren't in that spread.", "in_another_continuum": {"ωB97M-V in C-PCM": 1.9}}], "free_energy's_parts_kJ_per_mol": {"ωB97M-V energy in a vacuum": 1208.7, "ωB97M-V SMD solvation": -10.0, "the protons' cited hydration": -1112.5, "B3LYP-D4 nuclear motion, with spin and symmetry": -86.3, "total with no outer waters": -0.1, "ωB97M-V change to the model with outer waters": 8.9, "total with 12 outer waters": 8.7}, "species": [{"species": "[Fe(C₃H₃O₄)(H₂O)₅]⁺", "spin": "quintet", "spins_tried": ["quintet"], "ωB97M-V_⟨S²⟩": 6.006, "coordination_number": 6, "shape": "octahedral", "opposite_each_other": ["H₂O and H₂O", "H₂O and H₂O", "H₂O and carboxyl O of C₃H₃O₄"], "bonds_to_the_centre": [{"donor": "carboxyl O of C₃H₃O₄", "B3LYP-D4_lengths_Å": [2.063], "ωB97M-V_bond_orders": [0.22]}, {"donor": "H₂O", "B3LYP-D4_lengths_Å": [2.164, 2.165, 2.167, 2.184, 2.198], "ωB97M-V_bond_orders": [0.15, 0.15, 0.15, 0.15, 0.15]}], "ωB97M-V_charges_e": {"Fe": 1.43, "C₃H₃O₄": -0.71, "H₂O, on average": 0.06}, "ωB97M-V_spin_on_the_centre": 3.79, "the_ligands'_movable_protons_are_on": {"carboxyl O": 1}, "most_positive_proton": {"on": "O", "ωB97M-V_charge_e": 0.434, "B3LYP-D4_bond_length_Å": 0.971}, "ωB97M-V_levels_eV": {"highest filled": -8.625, "lowest empty": 0.459}, "ωB97M-V_dipole_D": 15.3, "ωB97M-V_SMD_solvation_energy_kJ_per_mol": -363.2, "B3LYP-D4_zero_point_energy_kJ_per_mol": 494.2, "symmetry_number": 4, "searched": {"relaxations by the learned potential": 220, "constitutions ranked by DFT": 29, "forms that DFT began to relax": 9}, "other_forms": [{"form": "[Fe(C₃H₃O₄)(H₂O)₄]⁺", "spin": "quintet", "shape": "octahedral", "donors": {"carboxyl O of C₃H₃O₄": 2, "H₂O": 4}, "the_ligands'_movable_protons_are_on": {"carboxyl O": 1}, "free_energy_above_it_with_no_outer_waters_kJ_per_mol": {"ωB97M-V": -4.9, "PBE0-D3(BJ)": -3.9, "r²SCAN-D4": -3.5, "LC-ωPBE-D3(BJ)": -8.3}}, {"form": "[Fe(C₃H₃O₄)(H₂O)₃]⁺", "spin": "quintet", "shape": "trigonal bipyramidal", "donors": {"carboxyl O of C₃H₃O₄": 2, "H₂O": 3}, "the_ligands'_movable_protons_are_on": {"carboxyl O": 1}, "free_energy_above_it_with_no_outer_waters_kJ_per_mol": {"ωB97M-V": 9.7, "PBE0-D3(BJ)": 5.6, "r²SCAN-D4": 10.7, "LC-ωPBE-D3(BJ)": 0.0}}], "B3LYP-D4_harmonic_wavenumbers_cm⁻¹": "14 42 51 58 62 73 87 97 107 114 115 124 136 143 160 170 190 214 229 240 283 299 302 317 336 341 346 370 390 410 456 498 502 524 525 536 551 594 625 669 777 800 895 916 961 989 1168 1181 1271 1375 1393 1446 1573 1576 1579 1583 1603 1607 1726 3072 3132 3189 3478 3686 3749 3755 3756 3801 3804 3823 3831 3832", "B3LYP-D4_atoms_Å": "Fe 0.000 0.000 0.000; O -1.310 -1.140 -1.113; C -1.405 -1.221 -2.382; O -1.261 -0.259 -3.169; C -1.685 -2.607 -2.942; C -0.483 -3.516 -2.836; O 0.605 -3.211 -2.373; O -0.729 -4.727 -3.327; H -1.982 -2.559 -4.000; H -2.509 -3.081 -2.385; O 0.147 -1.526 1.532; O 1.645 -1.011 -1.019; O -1.534 0.967 1.183; O 1.475 1.240 0.985; O -0.190 1.553 -1.544; H -0.601 1.031 -2.289; H 2.383 0.894 0.992; H 2.121 -0.465 -1.663; H -1.784 0.555 2.025; H -0.178 -1.307 2.420; H 1.288 1.492 1.905; H 1.303 -1.781 -1.529; H -1.443 1.915 1.372; H 0.663 1.869 -1.882; H 0.070 -5.285 -3.254; H 1.018 -1.933 1.666", "forms_compared_with_outer_waters": {"about": "Each is from its own search, and as DFT left it. Their free energies are by ωB97M-V and the learned potential's vibrations, and are unsure by about 10 kJ/mol. ", "forms": [{"form": "[Fe(C₃H₃O₄)(H₂O)₅]⁺", "spin": "quintet", "shape": "octahedral", "donors": {"carboxyl O of C₃H₃O₄": 1, "H₂O": 5}, "the_ligands'_movable_protons_are_on": {"carboxyl O": 1}, "free_energy_kJ_per_mol": 0}, {"form": "[Fe(C₃H₃O₄)(H₂O)₄]⁺", "spin": "quintet", "shape": "octahedral", "donors": {"carboxyl O of C₃H₃O₄": 2, "H₂O": 4}, "the_ligands'_movable_protons_are_on": {"carboxyl O": 1}, "free_energy_kJ_per_mol": 8}]}, "its_clusters_with_outer_waters": [{"hydrogen_bonds_given_to_the_outer_waters": 9, "hydrogen_bonds_taken_from_them": 5, "ωB97M-V_charge_on_them_e": 0.34, "B3LYP-D4_bonds_to_the_centre_Å": {"carboxyl O of C₃H₃O₄": [2.085], "H₂O": [2.131, 2.153, 2.156, 2.216, 2.251]}, "ωB97M-V_chemical_potential_less_that_with_no_outer_waters_kJ_per_mol": -18.5}], "the_first_cluster's_B3LYP-D4_atoms_Å": "Fe 0.000 0.000 0.000; O -1.514 -0.861 -1.147; C -1.661 -0.732 -2.416; O -1.542 0.346 -3.028; C -2.003 -2.008 -3.175; C -1.071 -3.148 -2.835; O 0.116 -2.976 -2.549; O -1.623 -4.333 -2.900; H -1.937 -1.835 -4.260; H -3.038 -2.301 -2.945; O 0.416 -1.799 1.107; O 1.409 -0.760 -1.532; O -1.435 0.516 1.524; O 1.624 1.041 0.906; O -0.433 1.907 -1.114; H -0.853 1.540 -1.933; H 2.301 0.497 1.392; H 1.712 -0.133 -2.240; H -1.238 0.110 2.396; H 0.196 -1.703 2.063; H 1.401 1.823 1.473; H 0.978 -1.512 -1.997; H -1.582 1.477 1.639; H 0.431 2.309 -1.368; H -0.963 -5.087 -2.696; H 1.344 -2.086 1.037; O 2.209 1.047 -3.387; H 2.318 1.788 -2.748; H 3.096 0.878 -3.739; O 0.014 -6.286 -2.364; H -0.439 -7.018 -1.916; H 0.618 -5.895 -1.691; O -1.503 3.222 1.013; H -2.170 3.911 0.877; H -1.240 2.894 0.118; O 3.413 -0.560 2.123; H 4.318 -0.214 2.140; H 3.422 -1.284 1.454; O 2.182 5.028 0.277; H 3.050 5.336 0.576; H 1.807 4.528 1.040; O 1.472 -4.572 -0.705; H 0.998 -3.958 -1.310; H 0.955 -4.549 0.116; O 0.954 3.370 2.129; H 0.009 3.427 1.838; H 0.949 3.494 3.090; O -2.824 -2.869 2.938; H -2.764 -2.917 1.950; H -2.747 -3.786 3.241; O 2.202 2.738 -1.256; H 2.268 3.624 -0.826; H 2.229 2.102 -0.508; O -2.712 -2.940 0.203; H -2.253 -2.201 -0.263; H -2.300 -3.745 -0.144; O 3.098 -2.315 0.028; H 2.738 -3.202 -0.180; H 2.639 -1.716 -0.606; O -0.746 -1.247 3.497; H -0.464 -1.239 4.424; H -1.509 -1.882 3.431"}, {"species": "[Fe(C₃H₂O₄)(H₂O)₄]", "spin": "quintet", "spins_tried": ["quintet"], "ωB97M-V_⟨S²⟩": 6.006, "coordination_number": 6, "shape": "octahedral", "opposite_each_other": ["H₂O and H₂O", "H₂O and carboxyl O of C₃H₂O₄", "H₂O and carboxyl O of C₃H₂O₄"], "bonds_to_the_centre": [{"donor": "carboxyl O of C₃H₂O₄", "B3LYP-D4_lengths_Å": [2.031, 2.106], "ωB97M-V_bond_orders": [0.24, 0.18]}, {"donor": "H₂O", "B3LYP-D4_lengths_Å": [2.171, 2.189, 2.206, 2.214], "ωB97M-V_bond_orders": [0.15, 0.15, 0.14, 0.14]}], "ωB97M-V_charges_e": {"Fe": 1.42, "C₃H₂O₄": -1.74, "H₂O, on average": 0.08}, "ωB97M-V_spin_on_the_centre": 3.78, "most_positive_proton": {"on": "O", "ωB97M-V_charge_e": 0.432, "B3LYP-D4_bond_length_Å": 0.971}, "ωB97M-V_levels_eV": {"highest filled": -8.297, "lowest empty": 0.497}, "ωB97M-V_dipole_D": 26.75, "ωB97M-V_SMD_solvation_energy_kJ_per_mol": -342.4, "B3LYP-D4_zero_point_energy_kJ_per_mol": 395.0, "symmetry_number": 2, "searched": {"relaxations by the learned potential": 660, "constitutions ranked by DFT": 91, "forms that DFT began to relax": 10}, "other_forms": [{"form": "[Fe(C₃H₂O₄)(H₂O)₅]", "spin": "quintet", "shape": "octahedral", "donors": {"carboxyl O of C₃H₂O₄": 1, "H₂O": 5}, "free_energy_above_it_with_no_outer_waters_kJ_per_mol": {"ωB97M-V": 22.3, "PBE0-D3(BJ)": 21.8, "r²SCAN-D4": 18.5, "LC-ωPBE-D3(BJ)": 27.3}}, {"form": "[Fe(C₃H₂O₄)(H₂O)₃]", "spin": "quintet", "shape": "trigonal bipyramidal", "donors": {"carboxyl O of C₃H₂O₄": 2, "H₂O": 3}, "free_energy_above_it_with_no_outer_waters_kJ_per_mol": {"ωB97M-V": 8.9, "PBE0-D3(BJ)": 3.7, "r²SCAN-D4": 7.3, "LC-ωPBE-D3(BJ)": 2.6}}], "B3LYP-D4_harmonic_wavenumbers_cm⁻¹": "40 54 66 79 86 93 102 105 109 117 120 128 145 146 162 197 211 228 274 283 300 316 328 339 367 399 406 448 483 506 510 525 565 657 712 818 949 967 973 1163 1288 1349 1407 1434 1573 1576 1578 1584 1588 1611 3055 3157 3751 3758 3758 3760 3825 3833 3834 3836", "B3LYP-D4_atoms_Å": "Fe 0.000 0.000 0.000; O -0.732 3.821 1.641; C -0.438 2.881 0.871; O -0.365 1.662 1.242; C -0.115 3.213 -0.591; C -0.819 2.361 -1.648; O -0.722 1.083 -1.559; O -1.433 2.929 -2.569; H 0.969 3.041 -0.717; H -0.316 4.272 -0.781; O 2.093 0.587 -0.419; O 0.352 -1.794 -1.171; O 0.776 -1.047 1.759; O -2.003 -0.796 0.469; H 2.430 1.292 0.157; H 2.753 -0.123 -0.364; H 1.268 -2.086 -1.304; H -0.148 -2.596 -0.951; H 0.475 -1.965 1.863; H 0.552 -0.609 2.597; H -2.114 -1.760 0.470; H -2.379 -0.494 1.311", "its_clusters_with_outer_waters": [{"hydrogen_bonds_given_to_the_outer_waters": 8, "hydrogen_bonds_taken_from_them": 5, "ωB97M-V_charge_on_them_e": 0.16, "B3LYP-D4_bonds_to_the_centre_Å": {"carboxyl O of C₃H₂O₄": [2.087, 2.124], "H₂O": [2.157, 2.162, 2.187, 2.238]}, "ωB97M-V_chemical_potential_less_that_with_no_outer_waters_kJ_per_mol": -25.8}], "the_first_cluster's_B3LYP-D4_atoms_Å": "Fe 0.000 0.000 0.000; O -0.203 3.980 1.432; C -0.174 3.005 0.648; O -0.460 1.815 1.002; C 0.257 3.256 -0.798; C -0.400 2.389 -1.865; O -0.340 1.115 -1.731; O -0.939 2.949 -2.842; H 1.339 3.041 -0.831; H 0.118 4.315 -1.039; O 2.176 0.496 -0.166; O 0.509 -1.870 -0.947; O 0.351 -0.953 1.909; O -2.124 -0.513 0.100; H 2.661 0.082 0.585; H 2.509 0.039 -0.970; H 1.318 -1.744 -1.497; H -0.154 -2.298 -1.535; H -0.090 -1.844 1.964; H 0.058 -0.433 2.703; H -2.367 -1.467 0.047; H -2.505 -0.166 0.935; O 1.515 -0.580 -4.775; H 1.594 -1.306 -5.411; H 0.560 -0.569 -4.509; O -2.393 1.710 -4.795; H -3.328 1.790 -4.552; H -1.897 2.169 -4.069; O -1.033 -0.473 -3.795; H -0.792 0.089 -3.011; H -1.635 0.117 -4.303; O -0.417 0.442 4.102; H -0.066 0.145 4.954; H -0.370 1.435 4.113; O -3.354 3.147 4.020; H -3.248 2.357 3.439; H -3.800 2.815 4.815; O -1.412 -2.879 -2.671; H -1.392 -2.026 -3.183; H -1.120 -3.573 -3.281; O -2.643 0.985 2.408; H -2.184 0.512 3.127; H -1.892 1.443 1.956; O -0.520 3.173 4.060; H -1.491 3.254 4.182; H -0.380 3.459 3.122; O 2.698 -1.090 -2.390; H 2.340 -0.916 -3.301; H 3.496 -1.627 -2.509; O 3.088 -0.814 2.093; H 3.524 -1.657 1.895; H 2.125 -1.024 2.131; O -0.799 -3.388 1.895; H -1.309 -3.610 2.688; H -1.454 -3.389 1.158; O -2.566 -3.192 -0.230; H -3.460 -3.564 -0.243; H -2.244 -3.200 -1.164"}], "run_times": ["a search by a learned potential (OrbMol-v2, with a cheap continuum), with single points and forces by B3LYP-D4 in C-PCM water in PySCF, 3 runs (25 to 29 atoms): 1,098 to 1,466 s each on 16 vCPUs (AMD EPYC).", "relaxation of the likeliest forms by B3LYP-D4 in C-PCM water, in PySCF, 3 runs (22 to 29 atoms): 479 to 3,102 s each on 16 vCPUs (AMD EPYC, Intel Xeon).", "a search by a learned potential (OrbMol-v2, with a cheap continuum), with single points by B3LYP-D4 in C-PCM water in PySCF (3 atoms): 18 s on 8 vCPUs (AMD EPYC).", "relaxation of the likeliest forms by B3LYP-D4 in C-PCM water, in PySCF (3 atoms): 17 s on 4 vCPUs (AMD EPYC).", "vibrations by B3LYP-D4 in C-PCM water, in PySCF (3 atoms): 5 s on 4 vCPUs (AMD EPYC).", "def2-TZVPD single points in PySCF, in four functionals in SMD water, and in ωB97M-V also in C-PCM and a vacuum, 6 runs (3 to 23 atoms): 11 to 1,227 s each on 4 vCPUs (AMD EPYC, Intel Xeon).", "def2-TZVPD single points in PySCF, in four functionals in SMD water, and in ωB97M-V also in C-PCM and a vacuum, 4 runs (25 to 29 atoms): 717 to 1,358 s each on 8 vCPUs (AMD EPYC, Intel Xeon).", "vibrations by B3LYP-D4 in C-PCM water, in PySCF, 6 runs (19 to 26 atoms): 610 to 1,923 s each on 16 vCPUs (AMD EPYC, Intel Xeon).", "relaxation of the likeliest forms by B3LYP-D4 in C-PCM water, in PySCF (20 atoms): 230 s on 8 vCPUs (AMD EPYC).", "a search of outer waters by a learned potential (OrbMol-v2, with a cheap continuum), 3 runs (58 to 62 atoms): 727 to 1,427 s each on 32 vCPUs (AMD EPYC, Intel Xeon).", "relaxation with outer waters by B3LYP-D4 in C-PCM water, in PySCF, 3 runs (58 to 62 atoms): 1,282 to 2,928 s each on 32 vCPUs (AMD EPYC, Intel Xeon).", "def2-TZVPD single points in PySCF, in three functionals in SMD water, 3 runs (58 to 62 atoms): 1,428 to 1,985 s each on 32 vCPUs (AMD EPYC, Intel Xeon).", "vibrations with outer waters by B3LYP-D4 in C-PCM water, in PySCF, 9 runs (58 to 62 atoms): 1,797 to 4,333 s each on 32 vCPUs (AMD EPYC).", "a search by a learned potential (OrbMol-v2, with a cheap continuum), with single points by B3LYP-D4 in C-PCM water in PySCF (25 atoms): 532 s on 16 vCPUs (Intel Xeon)."]}